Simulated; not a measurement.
{"formula": "Ti5Mn3", "space_group": "P4/mmm", "property": "surface energy and work function", "of": {"face": "(1 0 1)", "terminations": ["Mn, with Mn at 0.36 Å and Ti at 0.80 Å beneath it as cut", "Mn, with Ti at 0.44 Å beneath it as cut"]}, "method": {"name": "r²SCAN on a slab", "program": "dft", "known_error": "In our r²SCAN tests on four faces of Fe and Ni, work functions were 0.25 to 1.0 eV too low, and Fe's mean surface energy matched measurement; other magnets' are untested."}, "notes": ["The slab was started in the crystal's magnetic order, and no other was tried at the face.", "The surface stress is rough: in our test on one face of a metal, it went from 0.8 to 1.9 N/m with the mesh and the thickness.", "The moments are sizes, for each element's outermost atoms, however deep those lie. Each is within a sphere whose radius is about 0.4 of its atom's shortest bond, so a change in that bond at the face changes the value by that alone.", "The slab's two sides differ, so its energy and stress are their means, and any pair of numbers is in the order of the terminations.", "The slab is bare and stoichiometric. A learned potential (PET-OMat) chose its cut and starting positions, from which r²SCAN relaxed it, with its middle held. A reconstruction may have been missed, and no other thickness was tried.", "The remaining notes are on the crystal's structure and ground state.", "r²SCAN can give a metal moments that are too large, or that the real one lacks, and can choose the wrong order."], "caution": "Some of these results are doubtful; see the notes after them.", "structure": {"cell": {"a": 3.021, "c": 12.645}, "sites": [["Ti", "1a", 0, 0, 0], ["Ti", "2g", 0, 0, 0.2288], ["Ti", "2h", 0.5, 0.5, 0.3888], ["Mn", "1b", 0, 0, 0.5], ["Mn", "2h", 0.5, 0.5, 0.121]], "relaxed_in": "r²SCAN", "starting_structure": "a calculated one from the Alexandria database", "slab": {"atoms": 32, "thickness_A": 11.8, "surface_cell": {"a": 3.02, "b": 13.0, "gamma": 90.0}}}, "values": {"mean_surface_energy_J_per_m2": 1.8, "work_function_eV": [3.73, 3.65], "mean_tensile_surface_stress_averaged_over_directions_N_per_m": 1.8, "outer_atoms_move_out_from_slab_middle_A": [{"Mn": 0.15}, {"Mn": 0.15}], "moment_within_spheres_of_topmost_atoms_μB": [{"Mn": 3.98, "Ti": 0.38}, {"Mn": 4.01, "Ti": 0.67}], "their_moment_within_spheres_in_the_crystal_μB": [{"Mn": 0.65, "Ti": 0.7}, {"Mn": 1.28, "Ti": 0.7}]}, "ground_state": {"method": "r²SCAN", "program": "dft", "energy_above_hull_meV_per_atom": 24, "magnetic_order": "ferrimagnetic"}, "notes_on_the_results": {"notes": ["The cut breaks 30.6 Ti–Mn (2.53 to 2.63 Å), 22.9 Ti–Ti (2.94 to 3.02 Å) and 10.2 Mn–Mn (3.02 to 3.06 Å) bonds per nm², for the two new faces together.", "Another cut of this face gives 1.82 J/m², as the mean of its two sides.", "Another cut of this face, which the learned potential puts about as low or lower, wasn't calculated to the end or failed a check."]}, "run_times": {"this_property": ["The learned potential PET-OMat, first guess at the structure, which DFT may not use (8 atoms): 13 s on 4 vCPUs (Intel Xeon).", "The learned potential PET-OMat, screening and relaxations of candidate slabs, 3 runs (at most 96 atoms): from 33 s (1 face) to 2.7 min (15 faces) on 16 vCPUs (AMD EPYC), summing to 4.2 min.", "r²SCAN relaxation in a fixed cell, 5 runs (spin-polarised, cell with vacuum): from 22 s (8 atoms, 144 k-points, 4 steps) to 10 min (64 atoms, 24 k-points, 9 steps) on 16 vCPUs, summing to 23 min.", "r²SCAN single point (8 atoms, 324 k-points, spin-polarised, cell with vacuum): 71 s on 4 vCPUs (Intel Xeon).", "r²SCAN single point, 8 runs (spin-polarised): from 23 s (8 atoms, 1,944 k-points) to 5.7 min (64 atoms, 54 k-points, cell with vacuum) on 16 vCPUs, summing to 15 min.", "Together these used 11 vCPU-hours.", "These runs were for 5 cuts of its faces together."]}}